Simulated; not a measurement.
{"formula": "Ho2(CO3)(OH)4", "space_group": "P2_1/c", "property": "electric field gradients and quadrupole couplings", "method": {"name": "r²SCAN+rVV10", "program": "our DFT code", "known_error": "In our tests on 74 crystals, 83 quadrupole couplings of various elements lay typically 10% from the measured ones, and within 25% four times in five, though small ones can be far off."}, "notes": ["The gradients are for atoms at rest. Vzz is the tensor's principal value of largest size. A coupling is the size of eQVzz/h, for the isotope's tabulated quadrupole moment Q (Stone, IAEA, INDC(NDS)-0833, 2021). A site's number counts its element's sites in the structure's order.", "Our tests had no ²H. Where water or a CH₃, NH₃ or NH₄ group turns, a measured coupling is an average, and can be far smaller.", "Any hyperfine field from the 4f moments of Ho is left out.", "The remaining notes are on the crystal's structure and ground state.", "Ho is calculated as trivalent, with its 4f electrons held in the core, so their moment and levels are left out. Its PAW file is pslibrary's, regenerated with an added f projector that was set by agreement with VASP.", "The gap in r²SCAN+rVV10 is usually too narrow, but the 4f levels that are left out, above all Pr's and Tb's, can really lie inside a wide gap, and make the real one narrower still."], "caution": "Some of these results are doubtful; see the notes after them.", "structure": {"cell": {"a": 6.205, "b": 5.94, "c": 15.198, "beta": 96.96}, "sites": [["Ho", "4e", 0.0789, 0.2383, 0.318], ["Ho", "4e", 0.0917, 0.2519, 0.5655], ["H", "4e", 0.2719, 0.6711, 0.0768], ["H", "4e", 0.3142, 0.5282, 0.4454], ["H", "4e", 0.3248, 0.5022, 0.6974], ["H", "4e", 0.3309, 0.5457, 0.2131], ["C", "4e", 0.4007, 0.5739, 0.8826], ["O", "4e", 0.1208, 0.6318, 0.059], ["O", "4e", 0.171, 0.028, 0.1897], ["O", "4e", 0.1756, 0.0467, 0.947], ["O", "4e", 0.1943, -0.0051, 0.7337], ["O", "4e", 0.1938, 0.6134, 0.8736], ["O", "4e", 0.4555, 0.1219, 0.3562], ["O", "4e", 0.4651, 0.2218, 0.5851]], "relaxed_in": "r²SCAN+rVV10", "starting_structure": "a calculated one from the Materials Project"}, "values": {"sites": {"Ho1": {"Vzz_1e21_V_per_m2": null}, "Ho2": {"Vzz_1e21_V_per_m2": null}, "H1": {"Vzz_1e21_V_per_m2": 3.86, "asymmetry": 0.01, "isotope": "2H", "quadrupole_coupling_size_MHz": 0.266, "highest_NQR_line_MHz": 0.201}, "H2": {"Vzz_1e21_V_per_m2": 4.01, "asymmetry": 0.01, "isotope": "2H", "quadrupole_coupling_size_MHz": 0.277, "highest_NQR_line_MHz": 0.208}, "H3": {"Vzz_1e21_V_per_m2": 4.44, "asymmetry": 0.01, "isotope": "2H", "quadrupole_coupling_size_MHz": 0.307, "highest_NQR_line_MHz": 0.231}, "H4": {"Vzz_1e21_V_per_m2": 3.97, "asymmetry": 0.02, "isotope": "2H", "quadrupole_coupling_size_MHz": 0.275, "highest_NQR_line_MHz": 0.207}, "C": {"Vzz_1e21_V_per_m2": 2.83, "asymmetry": 0.21}, "O1": {"Vzz_1e21_V_per_m2": 11.1, "asymmetry": 0.06, "Vzz_axis": "towards a neighbouring H", "isotope": "17O", "quadrupole_coupling_size_MHz": 6.9, "highest_NQR_line_MHz": 2.07}, "O2": {"Vzz_1e21_V_per_m2": 12.9, "asymmetry": 0.07, "Vzz_axis": "towards a neighbouring H", "isotope": "17O", "quadrupole_coupling_size_MHz": 8.0, "highest_NQR_line_MHz": 2.4}, "O3": {"Vzz_1e21_V_per_m2": 11.2, "asymmetry": 0.1, "Vzz_axis": "towards a neighbouring H", "isotope": "17O", "quadrupole_coupling_size_MHz": 6.91, "highest_NQR_line_MHz": 2.07}, "O4": {"Vzz_1e21_V_per_m2": 11.1, "asymmetry": 0.06, "Vzz_axis": "towards a neighbouring H", "isotope": "17O", "quadrupole_coupling_size_MHz": 6.9, "highest_NQR_line_MHz": 2.07}, "O5": {"Vzz_1e21_V_per_m2": 12.4, "asymmetry": 0.67, "Vzz_axis": "towards a neighbouring C", "isotope": "17O", "quadrupole_coupling_size_MHz": 7.64, "highest_NQR_line_MHz": 2.14}, "O6": {"Vzz_1e21_V_per_m2": 11.4, "asymmetry": 0.84, "Vzz_axis": "towards a neighbouring C", "isotope": "17O", "quadrupole_coupling_size_MHz": 7.05, "highest_NQR_line_MHz": 1.91}, "O7": {"Vzz_1e21_V_per_m2": 11.5, "asymmetry": 0.93, "Vzz_axis": "towards a neighbouring C", "isotope": "17O", "quadrupole_coupling_size_MHz": 7.14, "highest_NQR_line_MHz": 1.91}}}, "ground_state": {"method": "r²SCAN+rVV10", "program": "our DFT code", "energy_above_hull_meV_per_atom": 0, "magnetic_order_without_4f_moments": "none"}, "notes_on_the_results": {"notes": ["In 10²¹ V/m², Vzz comes out as −16.3 (asymmetry 0.59) at Ho1 and −7.86 (asymmetry 0.59) at Ho2. That isn't given as a value, since the 4f electrons are frozen as a round shell, which leaves out their own gradient.", "By Löwdin's projections, O2's p orbital along the axis of Vzz holds 1.48 electrons, and the two across it 1.79 each on average; O5's p orbital along the axis of Vzz holds 1.42 electrons, and the two across it 1.72 each on average; O7's p orbital along the axis of Vzz holds 1.44 electrons, and the two across it 1.72 each on average. These counts move charge from anions to cations, so they compare only between sites with like neighbours, and to about 0.03 electron. In our tests such counts followed large changes of a gradient, but not always those of about 10%.", "Where the asymmetry is near 1, Vzz's sign and axis say little."]}, "run_times": {"this_property": ["Our DFT code, r²SCAN+rVV10 single point with electric field gradients (56 atoms, 80 k-points): 30 s on 16 vCPUs (AMD EPYC).", "Our DFT code, r²SCAN+rVV10 single point (56 atoms, 80 k-points): 50 s on 16 vCPUs (AMD EPYC).", "Together these used 21 vCPU-minutes."]}}